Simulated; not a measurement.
{"formula": "CeMoO4Br", "space_group": "Pc", "property": "magnetic ground state among collinear orders", "method": {"name": "r²SCAN+U (U = 1 eV on Ce and 2.7 eV on Mo)", "program": "dft", "known_error": "On oxides and halides of Ce and uranium we have tested it on only two measured magnets, which are too few to give its error."}, "notes": ["The moments are spins alone, and a site's is that within a sphere whose radius is about 0.4 of its atom's shortest bond.", "A label such as Ce1 counts that element's sites, in the structure's order.", "The electrons with a U may settle in several states, and this is the lowest that a search found in this cell. The moment on Ce is the spin alone, without the orbital moment, which opposes the spin and is usually larger.", "In our tests on UO₂, CeO₂ and CeF₃, the gap in r²SCAN+U was about 1 to 3 eV too narrow (against the measured gaps in Chen and Kaltsoyannis, J. Phys. Chem. C 126, 11426, 2022; Lukens et al., Chemical Science, 2023; and Itoh et al., Journal of Luminescence, 2009)."], "caution": "Some of these results are doubtful; see the notes after them.", "structure": {"cell": {"a": 9.816, "b": 5.876, "c": 7.992, "beta": 90.03}, "sites": [["Ce", "2a", 0, 0.0495, 0], ["Ce", "2a", 0.4381, 0.4497, 0.2486], ["Mo", "2a", 0.5789, 0.0026, 0.0331], ["Mo", "2a", 0.8594, 0.494, 0.783], ["O", "2a", 0.4916, 0.2686, 0.522], ["O", "2a", 0.496, 0.2623, 0.9689], ["O", "2a", 0.5671, 0.063, 0.2499], ["O", "2a", 0.6843, 0.5072, 0.2435], ["O", "2a", 0.754, 0.0143, 0.4959], ["O", "2a", 0.8706, 0.4353, 0.0002], ["O", "2a", 0.943, 0.2317, 0.2725], ["O", "2a", 0.9464, 0.2377, 0.7199], ["Br", "2a", 0.1927, 0.4958, 0.9973], ["Br", "2a", 0.2455, 0.0024, 0.2478]], "relaxed_in": "r²SCAN+U (U = 1 eV on Ce and 2.7 eV on Mo)", "starting_structure": "a measured one from the Crystallography Open Database"}, "values": {"magnetic_order": "ferromagnetic", "kind_of_order_is_decided_in_this_method": false, "net_moment_μB_per_formula_unit": 1.0, "magnetisation_T": 0.1, "site_moments_μB": {"Ce1": 0.95, "Ce2": 0.95}, "list_of_orders": [{"order": "spins opposed in none of the Ce1–Ce1 pairs at 4.04 Å, none of the Ce2–Ce2 pairs at 4.04 Å, none of the Ce1–Ce2 pairs at 5.29 Å and all at 6.32 Å", "energy_meV_per_magnetic_atom": 0.0}, {"order": "parallel spins", "energy_meV_per_magnetic_atom": 0}, {"order": "spins opposed in none of the Ce1–Ce1 pairs at 4.04 Å, none of the Ce2–Ce2 pairs at 4.04 Å, all of the Ce1–Ce2 pairs at 5.29 Å and none at 6.32 Å", "energy_meV_per_magnetic_atom": 0.1}, {"order": "spins opposed in all of the Ce1–Ce1 pairs at 4.04 Å, none of the Ce2–Ce2 pairs at 4.04 Å, none of the Ce1–Ce2 pairs at 5.29 Å and all at 6.32 Å", "energy_meV_per_magnetic_atom": 0.1}]}, "ground_state": {"method": "r²SCAN+U", "program": "dft", "energy_above_hull_meV_per_atom": 0}, "notes_on_the_results": {"notes": ["By their coarse meshes of k-points, the list's energies can be several meV off.", "The lowest orders that were compared lie within 1 meV per magnetic atom of each other, so in this method the crystal would order only below about 10 K, if at all, unless other pairs of spins couple more strongly.", "One compound that might be among its lowest competing phases, CeMo₁₆O₄₄ (space group R-3, with 61 atoms in its primitive cell), went uncalculated, so the energy above the hull may be too low.", "The magnetic order is undecided, since the lowest states are too close to rank with confidence. One of them has opposed spins and no net moment, and the values are for another.", "This is the lowest state found from 19 collinear starts. The list's distances and energies, per Ce, are from rougher runs with fewer k-points, on the structure relaxed from parallel spins. The list leaves out further states, from +0.1 up."]}}